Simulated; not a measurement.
{"material": "amorphous SiO₂/largely crystalline HfO₂ with an oxide layer of 75% Al and 25% Ag", "family": "dipole layers between amorphous silica and largely crystalline hafnia", "design": {"dopant": "Al", "codopant": "Ag", "share": 25}, "added_cations_1e14_per_cm2": {"Ag": 1.81, "Al": 5.44}, "method": "Learned potentials made this structure. NEP89 quenched the two films, and PET-MAD relaxed them, and then, with every mass set to 25 u, melted the middle of the stack at 5000 K, held it at 3200 K for 4.5 ps, cooled it to 1400 K in 9 ps and then to 100 K, and relaxed it. r²SCAN at 500 eV (PAW, Γ point, dipole correction) then relaxed it for up to 12 steps, towards 0.12 eV/Å. Atoms tagged 0 stayed where the potentials put them, and those tagged 2 moved as one body. The undoped stacks' and crystalline oxides' values were calculated beforehand in the DFT code, with the same PAW files. A threshold shift is the vacuum step of a blank, which is the same stack with a layer of HfO₂, less this stack's.", "check_against_measurements": "This method missed its check: for six elements, differences between mean shifts were 0.32 V off, where 0.25 was allowed and predicting no change gives 0.44. That supports a large change's direction, and not its size. The other quantities are unchecked. No measured shift was compared for Ag. Measured with Al alone, in other stacks: +40 mV for each 10¹⁴/cm² (Suarez-Segovia et al., IEEE Electron Device Letters), and +0.12 V for 0.56 nm of its oxide (Zheng et al., IEEE Transactions on Electron Devices, 2022).", "limits": "There is no silicon channel, gate metal or fixed charge, and the layer was put at the interface by hand. The potentials have no explicit long-range electrostatics. PET-MAD's energies favour large dipoles more than r²SCAN's do, so it probably exaggerates differences between layers. The slab's free faces can set its gap. The melt's height is fixed by an assumed volume for each oxide, which the added thickness mostly repeats.", "note": "This is one small glass. Its step scatters from glass to glass by 0.6 to 1.2 V, depending on the layer, so only the mean of many is a prediction. A state's shares are as the DFT code divides it among the atoms, and another division would give other shares.", "zero_of_the_shifts": "The blank only adds HfO₂ to HfO₂, which should shift nothing, yet its vacuum step lies 0.26 ± 0.05 V from that of the stack with no layer, for an unknown cause. So the zero of these shifts is unsure by about that much, and those from the blank were mostly more negative than the measured ones.", "threshold_shift_of_all_cells_V": {"mean": -0.353, "standard_error": 0.078, "cells": 125, "mean_from_the_stack_with_no_layer": -0.095}, "r2SCAN": {"vacuum_step_hafnia_less_silica_eV": -3.298, "slab_gap_eV": 2.561, "highest_filled_state_shares": {"Si": 0.03, "O": 0.91, "Hf": 0.0, "Al": 0.01, "Ag": 0.05}, "lowest_empty_state_shares": {"Si": 0.0, "O": 0.39, "Hf": 0.59, "Al": 0.01, "Ag": 0.01}, "threshold_shift_V": 1.276, "largest_force_left_eV_per_angstrom": 0.08, "dopants": {"Ag": {"effective_coordination_number": 3.58, "oxygen_bond_angstrom": 2.376, "share_of_its_oxygens_on_Si": 0.56, "share_of_its_oxygens_on_Hf": 0.78}, "Al": {"effective_coordination_number": 4.05, "oxygen_bond_angstrom": 1.786, "share_of_its_oxygens_on_Si": 0.45, "share_of_its_oxygens_on_Hf": 0.64}}, "Si_O_Si_bridges": 39, "oxygens_on_one_Si": 18, "O_O_bonds": 0}, "structure_from_the_learned_potentials": {"cell_angstrom": [10.5, 10.5, 29.0], "elements": "Si O Si O Si O Si Si O O O Si O Si O O O Si O O O O Si O Si O O O O Si O O O O O O Si Si Si Si Si O O O O O Si O O O O O O O O O Si O O O Si Si O O O Si O Si O O Si Si O O Hf Hf O O Hf O Hf O O O O Hf Hf O Hf O Hf O O Hf O O O O O Hf O Hf O O O O Hf O O O O Hf O O Hf O O Hf Hf O O Hf O Hf Hf O Hf O O O Hf O O O Hf O O O O O O Hf Hf O Al O Al O Al Al O Ag Ag Al O O O O O Al O O", "tags": "010100001111110111111101100110010010111010000111100000100001010011010010121221122121122112221112211121211111221211112211122212121221221222121222111111111111111111", "positions_angstrom": [[3.743, 9.258, 7.489], [3.875, 1.056, 10.569], [0.996, 9.025, 6.648], [1.685, 10.223, 10.476], [5.669, 6.847, 7.655], [3.729, 0.395, 7.703], [1.188, 6.043, 6.328], [9.689, 3.949, 6.097], [7.881, 5.254, 14.601], [10.198, 3.434, 12.364], [7.804, 1.835, 13.287], [8.718, 0.809, 9.418], [1.891, 4.807, 12.21], [0.912, 3.788, 11.366], [6.398, 7.084, 9.08], [5.523, 5.265, 15.635], [4.35, 5.858, 12.54], [8.051, 2.013, 14.863], [0.326, 4.541, 10.068], [8.763, 9.717, 9.716], [4.447, 3.707, 11.019], [2.576, 0.879, 12.76], [3.985, 4.706, 6.45], [7.444, 10.12, 11.953], [2.384, 1.026, 11.15], [5.349, 4.508, 5.524], [6.988, 3.467, 7.358], [8.795, 1.558, 10.845], [9.924, 6.297, 12.365], [10.188, 5.199, 8.763], [9.614, 4.097, 7.724], [9.85, 8.92, 12.016], [8.946, 6.193, 9.047], [3.477, 3.138, 6.688], [2.872, 6.066, 14.596], [4.702, 2.614, 8.77], [3.152, 5.041, 13.236], [6.499, 4.36, 14.676], [4.859, 2.326, 10.368], [4.295, 1.884, 7.385], [7.524, 1.254, 11.834], [2.595, 9.152, 6.34], [4.532, 5.652, 7.7], [8.241, 4.316, 5.392], [0.747, 9.041, 8.258], [0.363, 6.566, 18.712], [0.198, 4.951, 18.723], [7.849, 7.637, 11.051], [6.168, 4.035, 13.182], [8.18, 1.117, 6.353], [0.695, 7.567, 5.981], [9.844, 1.242, 8.363], [0.072, 10.287, 6.16], [0.232, 5.026, 5.511], [1.172, 7.692, 10.58], [2.716, 5.594, 5.925], [6.854, 4.629, 6.206], [5.634, 1.477, 6.573], [7.288, 1.22, 8.764], [6.224, 1.854, 11.118], [9.772, 1.103, 6.711], [8.458, 9.1, 11.198], [5.046, 8.304, 7.153], [3.22, 8.6, 8.882], [6.974, 5.221, 10.803], [7.585, 6.448, 9.987], [6.85, 6.189, 6.716], [1.717, 8.865, 9.566], [0.929, 5.877, 7.939], [10.278, 2.436, 5.913], [0.319, 7.607, 12.001], [7.044, 1.832, 7.268], [3.899, 2.888, 18.185], [3.078, 3.092, 21.596], [0.402, 10.32, 19.529], [1.829, 6.584, 23.182], [5.932, 4.838, 23.606], [0.446, 5.024, 15.034], [1.494, 0.422, 16.131], [0.682, 4.834, 23.608], [1.829, 3.086, 23.182], [9.822, 7.461, 16.314], [8.327, 3.085, 21.596], [4.673, 1.083, 20.044], [4.461, 6.623, 18.141], [9.741, 8.334, 22.078], [7.079, 3.086, 23.182], [4.658, 8.531, 15.66], [9.219, 7.929, 18.109], [0.685, 8.334, 23.602], [4.491, 8.338, 22.078], [5.606, 10.088, 21.792], [5.264, 10.256, 17.953], [4.207, 6.667, 16.0], [1.163, 2.306, 17.274], [0.684, 1.336, 23.605], [8.326, 6.589, 21.595], [6.874, 4.306, 19.031], [8.648, 2.048, 17.637], [5.298, 3.062, 19.467], [3.125, 4.84, 23.554], [5.924, 6.423, 19.494], [0.355, 6.582, 21.792], [2.847, 10.075, 17.398], [5.152, 8.484, 19.949], [10.065, 4.281, 17.428], [3.508, 10.093, 19.268], [6.81, 2.929, 15.453], [0.357, 3.086, 21.792], [3.076, 10.085, 21.594], [8.245, 0.548, 15.521], [9.742, 4.834, 22.079], [1.758, 4.49, 18.999], [4.611, 4.914, 20.032], [9.564, 4.791, 13.6], [7.942, 9.696, 18.213], [8.376, 1.34, 23.554], [1.828, 10.084, 23.179], [1.033, 7.16, 15.25], [9.697, 4.563, 19.926], [1.314, 7.64, 13.272], [9.742, 1.337, 22.078], [5.934, 1.336, 23.607], [7.078, 6.587, 23.181], [6.52, 10.243, 19.548], [3.126, 8.336, 23.552], [2.466, 6.7, 18.924], [3.126, 1.338, 23.547], [1.278, 9.173, 15.334], [8.373, 4.837, 23.55], [4.491, 4.838, 22.079], [7.555, 6.96, 18.519], [8.377, 8.337, 23.554], [8.326, 10.088, 21.597], [8.495, 2.97, 19.289], [5.605, 3.087, 21.794], [3.076, 6.587, 21.595], [5.934, 8.339, 23.605], [9.863, 8.644, 19.911], [0.353, 10.085, 21.792], [9.76, 1.34, 19.976], [4.494, 1.336, 22.076], [7.08, 10.087, 23.183], [5.605, 6.588, 21.791], [2.864, 1.98, 14.102], [2.046, 1.056, 19.454], [4.344, 10.082, 16.378], [9.352, 2.983, 15.02], [5.555, 4.814, 11.764], [8.728, 0.414, 17.158], [6.942, 1.68, 19.639], [2.902, 9.21, 13.314], [8.074, 5.347, 16.843], [2.227, 2.706, 18.587], [3.532, 0.78, 15.323], [1.611, 2.413, 10.861], [1.268, 2.032, 14.892], [2.149, 8.574, 19.477], [2.298, 6.886, 16.943], [0.328, 3.337, 15.949], [10.376, 10.205, 17.552], [3.428, 3.585, 13.911]]}, "structure_after_r2SCAN": {"cell_angstrom": [10.5, 10.5, 29.0], "elements": "Si O Si O Si O Si Si O O O Si O Si O O O Si O O O O Si O Si O O O O Si O O O O O O Si Si Si Si Si O O O O O Si O O O O O O O O O Si O O O Si Si O O O Si O Si O O Si Si O O Hf Hf O O Hf O Hf O O O O Hf Hf O Hf O Hf O O Hf O O O O O Hf O Hf O O O O Hf O O O O Hf O O Hf O O Hf Hf O O Hf O Hf Hf O Hf O O O Hf O O O Hf O O O O O O Hf Hf O Al O Al O Al Al O Ag Ag Al O O O O O Al O O", "tags": "010100001111110111111101100110010010111010000111100000100001010011010010121221122121122112221112211121211111221211112211122212121221221222121222111111111111111111", "positions_angstrom": [[3.743, 9.258, 7.489], [3.924, 1.077, 10.6], [0.996, 9.025, 6.648], [1.718, 10.264, 10.466], [5.669, 6.847, 7.655], [3.729, 0.395, 7.703], [1.188, 6.043, 6.328], [9.689, 3.949, 6.097], [7.952, 5.309, 14.599], [10.26, 3.474, 12.378], [7.883, 1.89, 13.291], [8.717, 0.818, 9.412], [1.932, 4.868, 12.221], [0.965, 3.833, 11.365], [6.398, 7.084, 9.08], [5.602, 5.35, 15.647], [4.402, 5.913, 12.511], [8.136, 2.088, 14.864], [0.344, 4.572, 10.08], [8.764, 9.733, 9.731], [4.488, 3.734, 11.022], [2.614, 0.912, 12.772], [3.985, 4.706, 6.45], [7.466, 10.162, 11.978], [2.425, 1.054, 11.155], [5.349, 4.508, 5.524], [6.988, 3.467, 7.358], [8.822, 1.582, 10.835], [9.985, 6.363, 12.407], [10.188, 5.199, 8.763], [9.614, 4.097, 7.724], [9.85, 8.971, 12.041], [8.946, 6.193, 9.047], [3.477, 3.138, 6.688], [2.967, 6.176, 14.584], [4.702, 2.614, 8.77], [3.208, 5.117, 13.226], [6.564, 4.425, 14.686], [4.896, 2.353, 10.365], [4.295, 1.884, 7.385], [7.566, 1.296, 11.84], [2.595, 9.152, 6.34], [4.532, 5.652, 7.7], [8.241, 4.316, 5.392], [0.747, 9.041, 8.258], [0.52, 6.697, 18.725], [0.367, 5.078, 18.73], [7.861, 7.66, 11.055], [6.196, 4.092, 13.205], [8.18, 1.117, 6.353], [0.695, 7.567, 5.981], [9.844, 1.242, 8.363], [0.072, 10.287, 6.16], [0.232, 5.026, 5.511], [1.181, 7.741, 10.59], [2.716, 5.594, 5.925], [6.854, 4.629, 6.206], [5.634, 1.477, 6.573], [7.288, 1.22, 8.764], [6.26, 1.903, 11.146], [9.772, 1.103, 6.711], [8.46, 9.126, 11.211], [5.046, 8.304, 7.153], [3.22, 8.6, 8.882], [7.018, 5.235, 10.814], [7.596, 6.469, 9.98], [6.85, 6.189, 6.716], [1.728, 8.896, 9.556], [0.929, 5.877, 7.939], [10.278, 2.436, 5.913], [0.348, 7.686, 12.008], [7.044, 1.832, 7.268], [4.092, 3.03, 18.203], [3.304, 3.247, 21.624], [0.586, 10.478, 19.527], [2.055, 6.739, 23.21], [6.159, 4.994, 23.634], [0.533, 5.107, 15.044], [1.64, 0.52, 16.122], [0.909, 4.99, 23.637], [2.056, 3.241, 23.21], [9.944, 7.579, 16.345], [8.554, 3.241, 21.625], [4.872, 1.231, 20.069], [4.609, 6.776, 18.133], [9.967, 8.489, 22.106], [7.306, 3.242, 23.211], [4.784, 8.655, 15.678], [9.395, 8.06, 18.143], [0.911, 8.49, 23.631], [4.718, 8.493, 22.106], [5.833, 10.243, 21.821], [5.433, 10.421, 17.954], [4.322, 6.791, 15.97], [1.335, 2.453, 17.267], [0.911, 1.492, 23.633], [8.553, 6.745, 21.624], [7.073, 4.432, 19.0], [8.836, 2.144, 17.663], [5.502, 3.21, 19.473], [3.352, 4.995, 23.583], [6.07, 6.598, 19.487], [0.581, 6.738, 21.821], [3.018, 10.228, 17.412], [5.385, 8.63, 19.975], [10.181, 4.394, 17.469], [3.687, 10.265, 19.266], [6.891, 2.994, 15.461], [0.584, 3.242, 21.82], [3.302, 10.241, 21.623], [8.319, 0.632, 15.55], [9.968, 4.99, 22.107], [1.939, 4.634, 18.972], [4.834, 5.054, 20.062], [9.649, 4.841, 13.601], [8.114, 9.828, 18.254], [8.603, 1.495, 23.582], [2.054, 10.24, 23.208], [1.14, 7.262, 15.219], [9.911, 4.694, 19.968], [1.361, 7.764, 13.27], [9.968, 1.492, 22.107], [6.16, 1.492, 23.636], [7.304, 6.742, 23.209], [6.691, 10.397, 19.55], [3.353, 8.492, 23.581], [2.62, 6.854, 18.875], [3.352, 1.494, 23.576], [1.456, 9.253, 15.375], [8.6, 4.993, 23.579], [4.718, 4.993, 22.107], [7.732, 7.101, 18.569], [8.603, 8.492, 23.583], [8.552, 10.243, 21.625], [8.692, 3.114, 19.279], [5.832, 3.242, 21.822], [3.303, 6.742, 21.624], [6.161, 8.495, 23.633], [10.078, 8.792, 19.935], [0.579, 10.241, 21.821], [9.97, 1.501, 20.008], [4.72, 1.492, 22.105], [7.306, 10.242, 23.212], [5.832, 6.744, 21.819], [2.936, 2.056, 14.074], [2.239, 1.217, 19.457], [4.497, 10.23, 16.37], [9.44, 3.051, 15.051], [5.6, 4.841, 11.76], [8.873, 0.522, 17.16], [7.15, 1.823, 19.682], [3.093, 9.23, 13.275], [8.212, 5.55, 16.803], [2.412, 2.856, 18.558], [3.653, 0.901, 15.315], [1.672, 2.458, 10.874], [1.348, 2.103, 14.889], [2.351, 8.724, 19.477], [2.429, 7.004, 16.921], [0.436, 3.428, 15.948], [10.537, 10.341, 17.565], [3.474, 3.676, 13.931]]}, "run_times": ["melt and quench of 2 cells with the learned potential PET-MAD, 64 runs (162 atoms): 2,179 to 6,500 s each on 4 vCPUs (AMD EPYC, Intel Xeon).", "r²SCAN relaxation, 127 runs (162 atoms): 92 to 948 s each on 16 vCPUs (AMD EPYC, Intel Xeon).", "HSE06 single point, 4 runs (162 atoms): 328 to 1,134 s each on 16 vCPUs (AMD EPYC, Intel Xeon)."]}